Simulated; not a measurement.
{"formula": "Hf4C3P", "space_group": "R-3m", "property": "orbital make-up of the electronic states", "method": {"name": "r²SCAN, with Löwdin's projections of the states", "program": "our DFT code", "known_error": "In our tests on 61 crystals, our DFT code and VASP agreed within 0.05 eV on a centre and 1 point on a share nine times in ten, but another choice of orbitals often changes a share by 10 to 60% of itself, and typically moves a centre by 0.1 eV, or by 0.3 for an early metal's d and 0.7 for a metal's p."}, "notes": ["Our DFT code projects the states on free atoms' orbitals, made orthogonal by Löwdin's method, and our own script averages over energy, so counts and shares are approximate.", "A shell's centre is the mean energy of the middle 80% of its filled states, over all its element's atoms, and its marks are the means around their 10% and 90% points. Its count includes its share of the bonds, so a formally empty shell has one too.", "Energies are from the Fermi level, and states are counted down to −17 eV. A shell may have gaps between its marks, so its centre is a mean and needn't be a level. Weight in a distant band can pull a mark far out, and the centre too.", "Densities of states are of both spins, and are converged to about 5%, except beside narrow peaks and in dips. Those at the Fermi level are averaged over about 0.1 eV, so beside a steep edge they take in its tail.", "The rest of the states lies in shells that aren't named, such as most elements' outer s, or in no orbital, as between the atoms. Most metals' empty p shells aren't projected on, so their neighbours' counts and shares take in part of that weight.", "These states are calculated without spin–orbit coupling, which would split Hf 5d."], "caution": "The crystal's structure or ground state is in some doubt; see the notes after the results.", "structure": {"cell": {"a": 3.358, "c": 33.846}, "sites": [["Hf", "6c", 0, 0, 0.1146], ["Hf", "6c", 0, 0, 0.3714], ["C", "3a", 0, 0, 0], ["C", "6c", 0, 0, 0.2537], ["P", "3b", 0, 0, 0.5]], "relaxed_in": "r²SCAN", "starting_structure": "a calculated one, made by putting other elements into a structure from the Materials Project or the Crystallography Open Database and relaxing it with the learned potential PET-OMat"}, "values": {"filled_shells": {"Hf 5d": {"electrons_per_atom": 2.8, "centre_eV": null, "lower_mark_eV": null, "upper_mark_eV": -1.7}, "C 2p": {"electrons_per_atom": 3.4, "centre_eV": -3.43, "lower_mark_eV": -5.4, "upper_mark_eV": -2.0}, "P 3p": {"electrons_per_atom": 3.8, "centre_eV": -3.74, "lower_mark_eV": -6.0, "upper_mark_eV": -1.3}}, "states_at_the_fermi_level_per_eV_per_atom": 0.13, "mean_states_per_eV_per_atom_in_ranges_from_the_fermi_level": {"−1.5 to 0 eV": 0.15, "−0.3 to 0 eV": 0.14, "0 to 0.3 eV": 0.14, "0 to 1.5 eV": 0.27}, "shares_at_the_fermi_level_percent": {"Hf 5d": 66, "C 2p": 18, "P 3p": 11, "the rest": 4}, "states_at_the_fermi_level_per_eV_per_atom_of_its_element": {"Hf 5d": 0.18, "C 2p": 0.065, "P 3p": 0.12}}, "ground_state": {"method": "r²SCAN", "program": "our DFT code", "energy_above_hull_meV_per_atom": 21, "magnetic_order": "none"}, "notes_on_the_results": {"notes": ["Part of Hf 5d lies far down, among the s bands, which pull its lower mark down to −10.5 eV, and can pull its centre too, which comes out at −4.20 eV, so neither is given as a value.", "Within 1.5 eV of the Fermi level the density of states, per eV and atom and averaged over about 0.1 eV, is highest (0.42) at +0.95 eV. Within 1.5 eV of the Fermi level it is lowest (0.13) at the Fermi level.", "The remaining notes are on the crystal's structure and ground state.", "The crystal lies 21 meV per atom above another structure of this formula, one from OQMD in space group P6_3/mmc."]}, "run_times": {"this_property": ["Our DFT code, r²SCAN single point with density of states (8 atoms, 12×12×12 k-mesh, 23×23×23 k-mesh for the density of states): 47 s on 16 vCPUs (AMD EPYC)."]}}